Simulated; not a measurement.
{"formula": "Ag2BeSnSe4", "space_group": "I-4", "property": "point defect", "of": {"defect": "N on Se's site"}, "method": {"name": "HSE06 supercell at one k-point, with the atoms held where r²SCAN+rVV10 left them after a search in PBEsol, and corrected for its size", "program": "VASP 6.6.1, with our DFT code for the band gap and the permittivities, our DFT code for the step to the valence-band top, and pydefect 0.10.1 for the correction", "known_error": "Only two deep acceptors' levels were checked, which were 0.06 and 0.13 eV deeper than measured. Any check of this hybrid's levels against measurement, here or in the notes, used r²SCAN's step from the supercell's highest filled level to the valence-band top. None was repeated with the hybrid's own step, which is used here. That step is calculated in our DFT code, and is taken to be the same in VASP."}, "notes": ["Charges from +1 to −1 were calculated, in a supercell of 48 atoms whose images lie 10.9 Å apart. There, at one mean-value k-point, away from Γ, VASP relaxed six defect structures with PBEsol, and then, with r²SCAN+rVV10, the best at each charge that the defect held. A relaxation stops, often at its first step in the second functional, once it is predicted to gain under 4 meV more in the first or 8 meV in the second, and that gain is counted. One that runs out of steps may have up to 50 meV left. The size correction (after Kumagai and Oba) uses a static permittivity of 10.9 to 11.1 by axis.", "Only the nearest neighbours are listed, so longer bonds may be left out.", "The remaining notes are on the crystal's structure and ground state.", "r²SCAN+rVV10 puts Cu's and Ag's filled d levels too high, so such a compound's gap is typically 0.6 to 1.1 eV too narrow, and can close."], "caution": "Some of these results are doubtful; see the notes after them.", "values": {"host_band_gap_eV": 1.43, "stable_charges": [0, -1], "transition_levels": [{"charges": "0/-1", "above_valence_band_eV": null, "below_conduction_band_eV": null}]}, "structure": {"cell": {"a": 5.965, "c": 10.844}, "sites": [["Ag", "2a", 0, 0, 0], ["Ag", "2c", 0, 0.5, 0.25], ["Be", "2b", 0, 0, 0.5], ["Sn", "2d", 0, 0.5, 0.75], ["Se", "8g", 0.2159, 0.227, 0.6127]], "relaxed_in": "r²SCAN+rVV10", "starting_structure": "a calculated one from the Alexandria database"}, "ground_state": {"method": "r²SCAN+rVV10", "program": "our DFT code", "energy_above_hull_meV_per_atom": 15, "magnetic_order": "none"}, "notes_on_the_results": {"notes": ["VASP then ran HSE06 on two of the defect's structures and on the perfect cell, with the atoms held. Those are the states that were stable in r²SCAN or might become so, and the hybrid hasn't tested any other charge. The valence-band top is the perfect cell's highest level, moved by HSE06's own step from its k-point to the true top, and the gap of 1.4 eV is HSE06's by our DFT code. These values leave out spin–orbit coupling, which narrows the ground state's gap by 0.04 eV. The step from the perfect cell's highest filled level to the valence-band top is 0.19 eV, by two HSE06 runs in our DFT code on r²SCAN+rVV10's structures: the perfect supercell at its one k-point, and the crystal's own cell on a k-mesh. Having only one k-point shifts that level, usually downwards through the exact exchange, and counting the step from it cancels that error.", "A carrier that is widely spread in r²SCAN isn't shown to be localised in the hybrid. In so small a cell its exchange with itself and the size correction then make its level too deep, so that isn't settled. In our tests such acceptors came out 0.15 to 0.35 eV deeper than measured.", "As the Fermi level rises through the gap, the defect's charge goes from 0 to −1. (0/−1) isn't settled, and came out 0.12 eV above the valence-band top and 1.31 eV below the conduction-band bottom. No positive state was found to be stable in the gap.", "Counting from the valence-band top, the study from r²SCAN+rVV10's energies, in the same gap, has (0/−1) shallow, about 0.063 eV from the valence-band top by a hydrogen-like model.", "At a charge of −1, it has 1 Be at 1.60 Å, 1 Sn at 2.02 Å and 2 Ag at 2.25 Å, where Se had 1 Be at 2.23 Å, 1 Sn at 2.56 Å and 2 Ag at 2.64 Å, and lies 0.3 Å off the site. At a charge of 0, with one unpaired electron, it has 1 Be at 1.61 Å, 1 Sn at 2.03 Å and 2 Ag at 2.25 Å, where Se had 1 Be at 2.23 Å, 1 Sn at 2.56 Å and 2 Ag at 2.64 Å, and lies 0.3 Å off the site."]}, "run_times": {"this_property": ["Our DFT code, r²SCAN single point, 2 runs (8 atoms): 10 s (4×4×4 k-mesh) and 19 s (200 k-points) on 4 vCPUs (AMD EPYC).", "Our DFT code, r²SCAN single point with band energies, 3 runs (8 atoms): from 12 s (5×5×5 k-mesh, bands at 4 k-points) to 32 s (128 k-points, bands at 97 k-points) on 4 vCPUs (AMD EPYC), summing to 59 s.", "Our DFT code, HSE06 single point with band energies (8 atoms, 75 k-points, bands at 2 k-points): 68 s on 16 vCPUs (AMD EPYC).", "Our DFT code, r²SCAN DFPT Γ-point phonons, permittivity and Born charges with their ground state (8 atoms, 128 k-points, 9×9×9 k-mesh for the density and further k-points of its own for the field's response): 1.9 min on 16 vCPUs (AMD EPYC).", "pydefect, finite-size charge corrections, 7 runs: 2 to 3 s each on 4 vCPUs, summing to 16 s.", "Our DFT code, HSE06 single point of the perfect supercell for the step to the valence-band top (48 atoms, 1 k-point): 27 s on 16 vCPUs (Intel Xeon).", "Our DFT code, HSE06 single point with band edges for the step to the valence-band top (8 atoms, 125 k-points): 14 s on 16 vCPUs (Intel Xeon).", "Its runs, timed or not, include those on the perfect crystal, and the semilocal search for the defect's structures."]}}